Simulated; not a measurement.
{"formula": "SrPbMo2O8", "space_group": "I-4m2", "property": "electric field gradients and quadrupole couplings", "method": {"name": "r²SCAN", "program": "dft", "known_error": "In our tests on 74 crystals, 83 quadrupole couplings of various elements lay typically 10% from the measured ones, and within 25% four times in five, though small ones can be far off."}, "notes": ["The gradients are for atoms at rest. Vzz is the tensor's principal value of largest size. A coupling is the size of eQVzz/h, for the isotope's tabulated quadrupole moment Q (Stone, IAEA, INDC(NDS)-0833, 2021). A site's number counts its element's sites in the structure's order.", "Spin–orbit coupling is left out, which can move the gradients at and beside Pb. In our tests it moved some heavy elements' by next to nothing, and Bi's in Bi₂Se₃ by over half.", "We haven't compared a gradient at Pb with measurement, so the known error doesn't cover it.", "The remaining notes are on the crystal's structure and ground state.", "In a wide-gap oxide of Ti, V, Nb, Ta, Mo or W, the gap in r²SCAN is typically 0 to 15% below the measured edge of absorption, by our tests."], "caution": "Some of these results are doubtful; see the notes after them.", "structure": {"cell": {"a": 7.701, "c": 6.863}, "sites": [["Sr", "2a", 0, 0, 0], ["Pb", "2c", 0, 0.5, 0.25], ["Mo", "2b", 0, 0, 0.5], ["Mo", "2d", 0, 0.5, 0.75], ["O", "8i", 0.18, 0, 0.6599], ["O", "8i", 0.3184, 0, 0.0921]], "relaxed_in": "r²SCAN", "starting_structure": "a calculated one from the Alexandria database"}, "values": {"sites": {"Sr": {"Vzz_1e21_V_per_m2": 3.53, "asymmetry": 0.0, "isotope": "87Sr", "quadrupole_coupling_size_MHz": 26.1, "highest_NQR_line_MHz": 4.34}, "Pb": {"Vzz_1e21_V_per_m2": 6.99, "asymmetry": 0.0}, "Mo1": {"Vzz_1e21_V_per_m2": -5.59, "asymmetry": 0.0, "isotope": "95Mo", "quadrupole_coupling_size_MHz": 2.97, "highest_NQR_line_MHz": 0.891}, "Mo2": {"Vzz_1e21_V_per_m2": -4.84, "asymmetry": 0.0, "isotope": "95Mo", "quadrupole_coupling_size_MHz": 2.58, "highest_NQR_line_MHz": 0.773}, "O1": {"Vzz_1e21_V_per_m2": 2.41, "asymmetry": 0.35, "Vzz_axis": "towards a neighbouring Mo", "isotope": "17O", "quadrupole_coupling_size_MHz": 1.49, "highest_NQR_line_MHz": 0.437}, "O2": {"Vzz_1e21_V_per_m2": 1.67, "asymmetry": 0.91, "Vzz_axis": "at 23° to its shortest bond (to Mo)", "isotope": "17O", "quadrupole_coupling_size_MHz": 1.03, "highest_NQR_line_MHz": 0.277}}}, "ground_state": {"method": "r²SCAN", "program": "dft", "energy_above_hull_meV_per_atom": 41, "magnetic_order": "none"}, "notes_on_the_results": {"notes": ["By Löwdin's projections, O1's p orbital along the axis of Vzz holds 1.53 electrons, and the two across it 1.65 each on average; O2's p orbital along the axis of Vzz holds 1.55 electrons, and the two across it 1.64 each on average. These counts move charge from anions to cations, so they compare only between sites with like neighbours, and to about 0.03 electron. In our tests an imbalance of under 0.2 electron followed the gradient poorly.", "Where the asymmetry is near 1, Vzz's sign and axis say little."]}, "run_times": {"this_property": ["r²SCAN single point with electric field gradients (12 atoms, 192 k-points): 15 s on 4 vCPUs (Intel Xeon).", "r²SCAN single point (12 atoms, 192 k-points): 20 s on 4 vCPUs (Intel Xeon).", "Together these used 2.3 vCPU-minutes."]}}